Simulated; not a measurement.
{"formula": "Ca2Al3Si", "space_group": "R-3m", "property": "plasma frequency and Fermi velocity", "method": {"name": "r²SCAN", "program": "The DFT code and BoltzTraP2 26.3.1", "known_error": "In our tests on 28 metals, its plasma frequencies missed the measured ones by 13% in the median and were mostly too high, most of all in the magnets Fe and FeSn, at 1.7 and 2.6 times the measured."}, "notes": ["BoltzTraP2 interpolated the bands from 189 irreducible k-points. The sums over the Fermi surface are at 300 K, without spin–orbit coupling. The plasma frequency is Drude's, unscreened. All electrons are taken to have one mean free path λ, which isn't calculated. Correlations that make electrons heavier are left out."], "values": {"plasma_frequency_eV": 4.87, "rms_fermi_velocity_1e5_m_per_s": 6.93, "resistivity_times_mean_free_path_1e-16_ohm_m2": 15.4, "lowest_plasma_frequency_eV": 4.57, "highest_plasma_frequency_eV": 5.01, "resistivity_times_mean_free_path_along_best_axis_1e-16_ohm_m2": 14.6, "resistivity_times_mean_free_path_along_worst_axis_1e-16_ohm_m2": 17.2}, "structure": {"cell": {"a": 5.505, "c": 13.825}, "sites": [["Ca", "6c", 0, 0, 0.3745], ["Al", "9d", 0.5, 0, 0.5], ["Si", "3a", 0, 0, 0]], "relaxed_in": "r²SCAN", "starting_structure": "a calculated one from the Alexandria database"}, "ground_state": {"method": "r²SCAN", "program": "dft", "energy_above_hull_meV_per_atom": 33, "magnetic_order": "none"}, "notes_on_the_results": {"notes": ["The plasma frequency is 5.01 eV in the ab plane and 4.57 along c, with a root mean square of 4.87. On their own k-mesh, these sums have 0.38 states per eV and atom at the Fermi level.", "The resistivity times λ is 14.6 × 10⁻¹⁶ Ω m² in the ab plane and 17.2 along c, with a harmonic mean of 15.4."]}, "run_times": {"this_property": ["r²SCAN single point with band energies, 2 runs (6 atoms, 7×7×7 k-mesh): 10 s (bands at 85 k-points) and 10 s (bands at 189 k-points) on 4 vCPUs (AMD EPYC).", "r²SCAN single point with band energies (6 atoms, 7×7×7 k-mesh, bands at 320 k-points): 4 s on 16 vCPUs (AMD EPYC).", "BoltzTraP2, band interpolation and Boltzmann transport, 2 runs (6 atoms, 4 bands): 9 s (85 irreducible k-points) and 10 s (189 irreducible k-points) on 4 vCPUs (AMD EPYC).", "Together these used 3.7 vCPU-minutes."]}}